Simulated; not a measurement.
{"formula": "CaZnIn4", "space_group": "Cmcm", "property": "plasma frequency and Fermi velocity", "method": {"name": "r²SCAN", "program": "The DFT code and BoltzTraP2 26.3.1", "known_error": "In our tests on 28 metals, its plasma frequencies missed the measured ones by 13% in the median and were mostly too high, most of all in the magnets Fe and FeSn, at 1.7 and 2.6 times the measured."}, "notes": ["BoltzTraP2 interpolated the bands from 11621 irreducible k-points. The sums over the Fermi surface are at 300 K, without spin–orbit coupling. The plasma frequency is Drude's, unscreened. All electrons are taken to have one mean free path λ, which isn't calculated. Correlations that make electrons heavier are left out."], "structure": {"cell": {"a": 4.504, "b": 17.518, "c": 7.465}, "sites": [["Ca", "4c", 0, 0.3802, 0.25], ["Zn", "4c", 0, 0.7295, 0.25], ["In", "4a", 0, 0, 0], ["In", "4c", 0, 0.5675, 0.25], ["In", "8f", 0, 0.1787, 0.0476]], "relaxed_in": "r²SCAN", "starting_structure": "a calculated one from the Alexandria database"}, "values": {"plasma_frequency_eV": 5.22, "rms_fermi_velocity_1e5_m_per_s": 8.22, "resistivity_times_mean_free_path_1e-16_ohm_m2": 16.1, "lowest_plasma_frequency_eV": 4.98, "highest_plasma_frequency_eV": 5.61, "resistivity_times_mean_free_path_along_best_axis_1e-16_ohm_m2": 14.8, "resistivity_times_mean_free_path_along_worst_axis_1e-16_ohm_m2": 17.4}, "ground_state": {"method": "r²SCAN", "program": "dft", "energy_above_hull_meV_per_atom": 50, "magnetic_order": "none"}, "notes_on_the_results": {"notes": ["The plasma frequency is 5.61 eV along a, 5.05 along c and 4.98 along b, with a root mean square of 5.22. On their own k-mesh, these sums have 0.38 states per eV and atom at the Fermi level.", "The resistivity times λ is 14.8 × 10⁻¹⁶ Ω m² along a, 16.4 along c and 17.4 along b, with a harmonic mean of 16.1.", "The remaining notes are on the crystal's structure and ground state.", "The crystal's relaxation began in space group C2/m with 12 atoms in the primitive cell, and ended within 0.03 Å of the higher symmetry of space group Cmcm."]}, "run_times": {"this_property": ["r²SCAN single point with band energies, 17 runs (12 atoms, 162 k-points): from 16 s (bands at 82 k-points) to 1.7 min (bands at 2,016 k-points) on 16 vCPUs, summing to 15 min.", "BoltzTraP2, band interpolation and Boltzmann transport, 4 runs (12 atoms): from 9 s (7 bands, 82 irreducible k-points) to 33 s (8 bands, 1,411 irreducible k-points) on 4 vCPUs (AMD EPYC), summing to 79 s.", "BoltzTraP2, band interpolation and Boltzmann transport, 2 runs (12 atoms, 8 bands): 55 s (4,032 irreducible k-points) and 7.0 min (11,621 irreducible k-points) on 32 vCPUs (AMD EPYC).", "Together these used 8.3 vCPU-hours."]}}